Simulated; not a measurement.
{"material": "CuGa₂ on AlGaN₂(0001)", "family": "contacts to nitride semiconductors", "design": {"semiconductor": "AlGaN2", "face": "(0001)", "contact": "CuGa2"}, "name": "CuGa₂ on AlGaN₂(0001)", "semiconductor": "AlGaN2", "semiconductor_face": "(0001)", "contact": "CuGa2", "contact_structure": "relaxed from COD 1524302", "contact_space_group": "P4/mmm", "spin": "none, so any magnetic order is left out", "terminating_element": null, "segregated_element": null, "method": "Periodic cells of alternating semiconductor and contact, each with two interfaces and its own orientation of the contact, which takes the strain. The learned potential PET-MAD chose each cell's endings and arrangement. Our DFT code then relaxed all but the semiconductor's middle in r²SCAN (PAW, 480 eV). A barrier joins r²SCAN's Fermi level to the bulk's HSE06 band edges through the electrostatic potential in that middle, with spin–orbit coupling in the valence edge. It is the named face's, and the interface energy is the mean of that face's and the opposite one's. The interface energy is against the bulk semiconductor and the strained contact, whose strain energy is the learned potential's, at the chemical potentials given, which are in the middle of any range that is left free, and against the pure element for any added atoms. That with no reservoir has each cell at the potentials that favour it least, of those that the two crystals allow with the difference between the two mixed elements held as given. A relaxation has settled once its forces are under 0.12 eV/Å and the next step promises under 0.03 eV, or once they are under 0.35 eV/Å and two steps have gained under 0.03 eV.", "check_against_measurements": {"summary": "This method failed its comparison with measurements on such contacts. Against published electron barriers of 13 contacts on GaN and AlN, it was 1.16 eV off (root mean square), though studies of n-type and p-type layers differ by more than that among themselves. Within one study, the difference between two contacts was 1.00 eV off, which is worse than the 0.42 eV of predicting none. AlGaN₂, BN, most compounds and interface energies are unchecked. That comparison came before the search was made to favour stoichiometric faces, and a rerun of most of its cases was still worse than predicting none. The calculated gaps of GaN and AlN are 3.15 and 5.61 eV, against a measured 3.43 (Liu et al., MRS Proceedings) and 6.02 (Physical Review B 82, 075208, 2010). So these values are this method's, and aren't known to be a real contact's.", "properties": {}}, "notes": ["across this face the ordered alloy is a stack of pure planes, and each face is tried with only three of its four endings, so which parent compound's layer the contact meets, and a surplus of up to a plane, needn't be a preference", "on this polar face the barrier is rough, as the potential's slope in the semiconductor's middle is followed in a straight line to the face", "every interface is clean and at 0 K; the search lets the outer 3 to 4 Å of each crystal mix, which for a reactive metal can take up most or all of the contact, as that may be only 11 Å thick", "the search is short and can miss the lowest arrangement, and the barriers have no image lowering or band bending", "the k-mesh is shifted to leave out the zone's centre, so states at a band's very edge aren't sampled; a negative barrier means that the Fermi level lies in the band, and its size is rough", "VASP supplied the band edges' small steps from the k-mesh to the true extrema, and the spin–orbit shift", "the two mixed elements' chemical potentials differ as the energies of formation of AlN and GaN do, or as nearly as the contact allows", "in choosing the cells, any more or less N than a stoichiometric face has was priced at whichever end of the semiconductor's range of chemical potentials favours it least", "AlGaN₂ is an ordered crystal, which stands for the alloy with equal parts", "the search could add or remove outer atoms, so the element that meets the contact needn't be the one that usually ends this face"], "electron_barrier_eV": 2.2, "hole_barrier_eV": 1.98, "hse06_band_gap_eV": 4.18, "interface_energy_J_per_m2": 0.93, "interface_energy_with_no_reservoir_J_per_m2": 0.95, "values_are": "means over the cells", "cells_without_a_result": 0, "barrier_standard_error_eV": 0.14, "barrier_standard_error_is": "from the 0.27 eV by which such a contact's cells usually scatter", "chemical_potentials_against_the_elements_eV": {"Al": -2.02, "Ga": -0.06, "N": -1.23, "Cu": -0.12}, "cells": [{"contact_face": "(001)", "contact_strains_percent": [-2.2, -3.2], "area_angstrom2": 60.0, "formula": "Al28Cu24Ga82N63", "electron_barrier_eV": 2.37, "hole_barrier_eV": 1.81, "interface_energy_J_per_m2": 0.9, "rough_electron_barrier_at_the_opposite_face_eV": 0.91, "k_mesh": [6, 2, 1], "largest_force_eV_per_angstrom": 0.081, "relaxation_settled": true, "thickest_mixed_layer_angstrom": 0.0, "contact_atoms": 71, "contact_atoms_over_3.6_angstrom_from_the_semiconductors": 56, "structure_from_the_learned_potential": {"lattice_angstrom": [[-4.718, -2.724, 0.0], [3.145, -10.896, 0.0], [-3.498, 2.797, 40.656]], "species": ["Cu", "Cu", "Cu", "Cu", "Cu", "Cu", "Cu", "Cu", "Ga", "Ga", "Ga", "Ga", "Ga", "Ga", "Ga", "N", "N", "N", "N", "N", "N", "N", "Ga", "Ga", "Ga", "Ga", "Ga", "Ga", "Ga", "N", "N", "N", "N", "N", "N", "N", "Al", "Al", "Al", "Al", "Al", "Al", "Al", "N", "N", "N", "N", "N", "N", "N", "Ga", "Ga", "Ga", "Ga", "Ga", "Ga", "Ga", "N", "N", "N", "N", "N", "N", "N", "Al", "Al", "Al", "Al", "Al", "Al", "Al", "N", "N", "N", "N", "N", "N", "N", "Ga", "Ga", "Ga", "Ga", "Ga", "Ga", "Ga", "N", "N", "N", "N", "N", "N", "N", "Al", "Al", "Al", "Al", "Al", "Al", "Al", "N", "N", "N", "N", "N", "N", "N", "Ga", "Ga", "Ga", "Ga", "Ga", "Ga", "Ga", "N", "N", "N", "N", "N", "N", "N", "Al", "Al", "Al", "Al", "Al", "Al", "Al", "N", "N", "N", "N", "N", "N", "N", "Ga", "Ga", "Ga", "Ga", "Ga", "Ga", "Ga", "Ga", "Ga", "Ga", "Ga", "Ga", "Ga", "Ga", "Ga", "Cu", "Cu", "Cu", "Cu", "Cu", "Cu", "Cu", "Cu", "Ga", "Ga", "Ga", "Ga", "Ga", "Ga", "Ga", "Ga", "Ga", "Ga", "Ga", "Ga", "Ga", "Ga", "Ga", "Ga", "Cu", "Cu", "Cu", "Cu", "Cu", "Cu", "Cu", "Cu", "Ga", "Ga", "Ga", "Ga", "Ga", "Ga", "Ga", "Ga", "Ga", "Ga", "Ga", "Ga", "Ga", "Ga", "Ga", "Ga"], "cartesian_positions_angstrom": [[0.449, -9.104, -14.2], [1.823, -11.496, -14.196], [0.082, -2.954, -14.204], [-0.872, -6.706, -14.203], [-1.778, -10.379, -14.184], [-0.389, -12.779, -14.183], [1.516, -5.287, -14.186], [-2.186, -4.295, -14.185], [0.015, -10.921, -12.515], [-1.668, -2.573, -12.511], [-1.468, -8.371, -12.505], [-0.188, -5.181, -12.486], [-3.004, -5.749, -12.472], [1.473, -8.029, -12.394], [-4.684, -2.808, -12.375], [0.003, -10.9, -10.557], [-1.586, -2.7, -10.557], [-1.555, -8.202, -10.553], [-0.025, -5.41, -10.547], [-3.126, -5.49, -10.539], [1.557, -8.152, -10.488], [0.004, -0.015, -10.477], [-3.119, -3.662, -9.863], [1.559, -6.316, -9.861], [-1.567, -11.792, -9.852], [-1.552, -6.382, -9.857], [-0.012, -3.606, -9.855], [-0.003, -9.097, -9.837], [1.555, -11.805, -9.834], [-3.139, -3.64, -7.919], [-1.57, -11.802, -7.913], [1.569, -6.346, -7.917], [-1.567, -6.364, -7.915], [-0.004, -3.625, -7.914], [-0.0, -9.086, -7.903], [1.568, -11.805, -7.901], [0.004, -0.002, -7.317], [1.572, -8.168, -7.316], [-3.142, -5.453, -7.314], [-0.002, -5.444, -7.312], [-1.573, -8.174, -7.306], [-1.574, -2.726, -7.305], [-0.001, -10.897, -7.298], [-0.002, -10.896, -5.427], [-1.574, -8.172, -5.432], [-3.146, -5.449, -5.437], [1.572, -8.17, -5.438], [-0.002, -5.446, -5.436], [-1.574, -2.724, -5.432], [0.0, 0.0, -5.44], [-1.575, -11.804, -4.752], [1.571, -6.355, -4.752], [-0.0, -3.631, -4.752], [0.0, -9.078, -4.751], [-1.573, -6.355, -4.752], [-3.147, -3.632, -4.752], [-1.572, -0.907, -4.751], [-1.573, -11.804, -2.798], [1.573, -6.356, -2.798], [0.0, -3.632, -2.798], [0.0, -9.08, -2.798], [-1.573, -6.356, -2.798], [-3.145, -3.632, -2.798], [-1.573, -0.908, -2.798], [0.0, -10.896, -2.226], [-1.573, -8.172, -2.226], [-3.145, -5.448, -2.226], [1.573, -8.172, -2.226], [0.0, -5.448, -2.226], [-1.573, -2.724, -2.226], [0.0, 0.0, -2.226], [0.0, -10.896, -0.334], [-1.573, -8.172, -0.334], [-3.145, -5.448, -0.334], [1.573, -8.172, -0.334], [0.0, -5.448, -0.334], [-1.573, -2.724, -0.334], [0.0, 0.0, -0.334], [-1.573, -11.804, 0.334], [1.573, -6.356, 0.334], [0.0, -3.632, 0.334], [0.0, -9.08, 0.334], [-1.573, -6.356, 0.334], [-3.145, -3.632, 0.334], [-1.573, -0.908, 0.334], [-1.573, -11.804, 2.3], [1.573, -6.356, 2.3], [0.0, -3.632, 2.3], [0.0, -9.08, 2.3], [-1.573, -6.356, 2.3], [-3.145, -3.632, 2.3], [-1.573, -0.908, 2.3], [0.0, -10.896, 2.872], [-1.573, -8.172, 2.872], [-3.145, -5.448, 2.872], [1.573, -8.172, 2.872], [0.0, -5.448, 2.872], [-1.573, -2.724, 2.872], [0.0, 0.0, 2.872], [-0.002, -10.895, 4.77], [-1.574, -8.172, 4.77], [-3.146, -5.447, 4.769], [1.572, -8.171, 4.77], [-0.001, -5.447, 4.769], [-1.575, -2.722, 4.77], [-0.001, 0.001, 4.77], [-1.574, -11.803, 5.427], [1.571, -6.355, 5.426], [-0.002, -3.63, 5.424], [0.0, -9.079, 5.426], [-1.573, -6.356, 5.424], [-3.147, -3.631, 5.425], [-1.574, -0.906, 5.426], [-0.003, -3.628, 7.395], [-1.571, -6.359, 7.395], [0.003, -9.08, 7.398], [1.573, -11.8, 7.398], [-3.146, -3.635, 7.397], [1.57, -6.354, 7.397], [-1.574, -11.804, 7.4], [-1.577, -2.72, 7.954], [-1.572, -8.175, 7.954], [-0.002, -5.443, 7.954], [-3.143, -5.452, 7.954], [-0.002, -10.896, 7.957], [-1.569, -13.62, 7.96], [1.574, -8.168, 7.961], [-1.584, -2.708, 9.857], [-1.566, -8.185, 9.858], [-0.003, -10.894, 9.862], [-3.134, -5.463, 9.859], [-0.008, -5.427, 9.859], [-4.705, -2.726, 9.869], [1.578, -8.158, 9.87], [1.571, -11.792, 10.532], [0.007, -9.081, 10.532], [-0.007, -3.608, 10.534], [-1.558, -6.368, 10.534], [1.571, -6.332, 10.548], [-3.127, -3.643, 10.547], [-1.561, -11.797, 10.561], [-2.52, -4.302, 13.018], [1.291, -5.46, 13.021], [-0.106, -3.052, 13.027], [-0.735, -12.838, 13.036], [-1.135, -6.72, 13.028], [-2.067, -10.535, 13.041], [0.248, -9.141, 13.046], [1.636, -11.541, 13.046], [-0.634, -4.896, 14.732], [-2.996, -6.249, 14.732], [-4.388, -3.873, 14.749], [0.726, -7.29, 14.753], [2.093, -9.673, 14.773], [-1.997, -2.502, 14.759], [-1.604, -8.627, 14.764], [-0.221, -11.01, 14.792], [-2.114, -10.514, 16.428], [0.241, -9.138, 16.458], [1.632, -11.546, 16.456], [-0.133, -3.042, 16.431], [1.235, -5.415, 16.421], [-0.738, -12.895, 16.427], [-2.513, -4.371, 16.42], [-1.142, -6.744, 16.434], [-2.101, -10.52, 18.935], [0.257, -9.157, 18.95], [1.636, -11.545, 18.948], [-0.131, -3.036, 18.935], [1.244, -5.417, 18.931], [-0.724, -12.905, 18.934], [-2.492, -4.394, 18.93], [-1.118, -6.775, 18.938], [2.122, -9.665, 20.625], [-0.236, -11.027, 20.624], [-2.004, -2.522, 20.621], [-0.63, -4.906, 20.624], [0.743, -7.283, 20.628], [-4.359, -3.881, 20.62], [-2.982, -6.263, 20.623], [-1.61, -8.641, 20.627], [-2.101, -10.52, 22.292], [0.254, -9.153, 22.326], [1.63, -11.536, 22.3], [-0.137, -3.025, 22.29], [1.239, -5.41, 22.29], [-0.722, -12.908, 22.297], [-2.492, -4.394, 22.316], [-1.12, -6.773, 22.338], [-2.083, -10.559, 24.759], [0.257, -9.148, 24.827], [1.626, -11.516, 24.782], [-0.148, -3.011, 24.76], [1.245, -5.423, 24.758], [-0.695, -12.946, 24.774], [-2.472, -4.418, 24.812], [-1.109, -6.784, 24.849]]}, "structure_relaxed_in_r2scan": {"lattice_angstrom": [[-4.718, -2.724, 0.0], [3.145, -10.896, 0.0], [-3.504, 2.797, 40.618]], "species": ["Cu", "Cu", "Cu", "Cu", "Cu", "Cu", "Cu", "Cu", "Ga", "Ga", "Ga", "Ga", "Ga", "Ga", "Ga", "N", "N", "N", "N", "N", "N", "N", "Ga", "Ga", "Ga", "Ga", "Ga", "Ga", "Ga", "N", "N", "N", "N", "N", "N", "N", "Al", "Al", "Al", "Al", "Al", "Al", "Al", "N", "N", "N", "N", "N", "N", "N", "Ga", "Ga", "Ga", "Ga", "Ga", "Ga", "Ga", "N", "N", "N", "N", "N", "N", "N", "Al", "Al", "Al", "Al", "Al", "Al", "Al", "N", "N", "N", "N", "N", "N", "N", "Ga", "Ga", "Ga", "Ga", "Ga", "Ga", "Ga", "N", "N", "N", "N", "N", "N", "N", "Al", "Al", "Al", "Al", "Al", "Al", "Al", "N", "N", "N", "N", "N", "N", "N", "Ga", "Ga", "Ga", "Ga", "Ga", "Ga", "Ga", "N", "N", "N", "N", "N", "N", "N", "Al", "Al", "Al", "Al", "Al", "Al", "Al", "N", "N", "N", "N", "N", "N", "N", "Ga", "Ga", "Ga", "Ga", "Ga", "Ga", "Ga", "Ga", "Ga", "Ga", "Ga", "Ga", "Ga", "Ga", "Ga", "Cu", "Cu", "Cu", "Cu", "Cu", "Cu", "Cu", "Cu", "Ga", "Ga", "Ga", "Ga", "Ga", "Ga", "Ga", "Ga", "Ga", "Ga", "Ga", "Ga", "Ga", "Ga", "Ga", "Ga", "Cu", "Cu", "Cu", "Cu", "Cu", "Cu", "Cu", "Cu", "Ga", "Ga", "Ga", "Ga", "Ga", "Ga", "Ga", "Ga", "Ga", "Ga", "Ga", "Ga", "Ga", "Ga", "Ga", "Ga"], "cartesian_positions_angstrom": [[0.455, -9.103, -14.176], [1.827, -11.49, -14.177], [0.09, -2.962, -14.174], [-0.888, -6.695, -14.167], [-1.795, -10.408, -14.175], [-0.416, -12.782, -14.173], [1.505, -5.32, -14.167], [-2.218, -4.286, -14.167], [0.011, -10.919, -12.525], [-1.657, -2.571, -12.511], [-1.472, -8.37, -12.503], [-0.179, -5.162, -12.478], [-2.977, -5.765, -12.468], [1.457, -7.992, -12.389], [-4.661, -2.844, -12.368], [0.005, -10.899, -10.539], [-1.583, -2.698, -10.529], [-1.553, -8.201, -10.524], [-0.022, -5.407, -10.515], [-3.12, -5.49, -10.512], [1.556, -8.148, -10.466], [0.006, -0.017, -10.454], [-3.115, -3.662, -9.866], [1.562, -6.314, -9.861], [-1.566, -11.792, -9.866], [-1.548, -6.381, -9.856], [-0.008, -3.603, -9.855], [-0.001, -9.099, -9.841], [1.555, -11.804, -9.838], [-3.138, -3.641, -7.902], [-1.572, -11.801, -7.902], [1.568, -6.344, -7.898], [-1.566, -6.364, -7.895], [-0.004, -3.623, -7.894], [-0.001, -9.087, -7.886], [1.566, -11.804, -7.885], [0.003, -0.002, -7.325], [1.572, -8.168, -7.322], [-3.142, -5.452, -7.317], [-0.002, -5.442, -7.315], [-1.572, -8.174, -7.31], [-1.575, -2.724, -7.309], [-0.003, -10.898, -7.304], [-0.001, -10.897, -5.419], [-1.573, -8.173, -5.423], [-3.144, -5.449, -5.427], [1.573, -8.171, -5.43], [-0.001, -5.446, -5.426], [-1.574, -2.724, -5.422], [0.001, -0.0, -5.432], [-1.575, -11.805, -4.756], [1.572, -6.356, -4.756], [0.0, -3.632, -4.755], [0.001, -9.079, -4.755], [-1.572, -6.356, -4.755], [-3.146, -3.633, -4.756], [-1.571, -0.908, -4.756], [-1.573, -11.804, -2.798], [1.573, -6.356, -2.798], [0.0, -3.632, -2.798], [0.0, -9.08, -2.798], [-1.573, -6.356, -2.798], [-3.145, -3.632, -2.798], [-1.573, -0.908, -2.798], [0.0, -10.896, -2.226], [-1.573, -8.172, -2.226], [-3.145, -5.448, -2.226], [1.573, -8.172, -2.226], [0.0, -5.448, -2.226], [-1.573, -2.724, -2.226], [0.0, 0.0, -2.226], [0.0, -10.896, -0.334], [-1.573, -8.172, -0.334], [-3.145, -5.448, -0.334], [1.573, -8.172, -0.334], [0.0, -5.448, -0.334], [-1.573, -2.724, -0.334], [0.0, 0.0, -0.334], [-1.573, -11.804, 0.334], [1.573, -6.356, 0.334], [0.0, -3.632, 0.334], [0.0, -9.08, 0.334], [-1.573, -6.356, 0.334], [-3.145, -3.632, 0.334], [-1.573, -0.908, 0.334], [-1.573, -11.804, 2.3], [1.573, -6.356, 2.3], [0.0, -3.632, 2.3], [0.0, -9.08, 2.3], [-1.573, -6.356, 2.3], [-3.145, -3.632, 2.3], [-1.573, -0.908, 2.3], [0.0, -10.896, 2.872], [-1.573, -8.172, 2.872], [-3.145, -5.448, 2.872], [1.573, -8.172, 2.872], [0.0, -5.448, 2.872], [-1.573, -2.724, 2.872], [0.0, 0.0, 2.872], [0.004, -10.893, 4.759], [-1.567, -8.171, 4.757], [-3.14, -5.444, 4.756], [1.579, -8.169, 4.758], [0.006, -5.444, 4.756], [-1.569, -2.719, 4.757], [0.006, 0.004, 4.758], [-1.568, -11.801, 5.436], [1.578, -6.353, 5.432], [0.005, -3.627, 5.428], [0.008, -9.077, 5.432], [-1.566, -6.354, 5.428], [-3.14, -3.628, 5.432], [-1.566, -0.902, 5.432], [0.008, -3.62, 7.376], [-1.559, -6.353, 7.376], [0.017, -9.073, 7.382], [1.586, -11.791, 7.382], [-3.134, -3.627, 7.384], [1.582, -6.348, 7.384], [-1.562, -11.797, 7.392], [-1.564, -2.71, 7.964], [-1.557, -8.169, 7.965], [0.008, -5.433, 7.962], [-3.13, -5.448, 7.963], [0.013, -10.888, 7.971], [-1.557, -13.614, 7.979], [1.584, -8.16, 7.979], [-1.565, -2.692, 9.843], [-1.544, -8.178, 9.844], [0.019, -10.882, 9.852], [-3.112, -5.461, 9.845], [0.004, -5.41, 9.844], [-4.686, -2.72, 9.874], [1.592, -8.145, 9.874], [1.585, -11.783, 10.567], [0.022, -9.075, 10.569], [0.008, -3.591, 10.552], [-1.535, -6.365, 10.553], [1.584, -6.306, 10.558], [-3.098, -3.644, 10.558], [-1.539, -11.783, 10.572], [-2.585, -4.306, 13.025], [1.262, -5.521, 13.024], [-0.132, -3.118, 13.036], [-0.78, -12.86, 13.065], [-1.201, -6.715, 13.038], [-2.1, -10.576, 13.065], [0.203, -9.148, 13.07], [1.607, -11.583, 13.069], [-0.654, -4.926, 14.791], [-3.027, -6.259, 14.787], [-4.419, -3.904, 14.809], [0.692, -7.31, 14.814], [2.06, -9.702, 14.837], [-2.005, -2.536, 14.808], [-1.634, -8.627, 14.807], [-0.239, -11.025, 14.83], [-2.133, -10.533, 16.47], [0.21, -9.157, 16.493], [1.605, -11.569, 16.496], [-0.154, -3.066, 16.48], [1.218, -5.437, 16.468], [-0.761, -12.914, 16.472], [-2.541, -4.386, 16.47], [-1.173, -6.76, 16.479], [-2.114, -10.533, 18.961], [0.243, -9.163, 18.963], [1.622, -11.553, 18.968], [-0.144, -3.047, 18.956], [1.233, -5.433, 18.954], [-0.743, -12.905, 18.964], [-2.515, -4.386, 18.952], [-1.135, -6.773, 18.952], [2.102, -9.675, 20.645], [-0.245, -11.034, 20.645], [-2.016, -2.53, 20.642], [-0.646, -4.914, 20.635], [0.725, -7.295, 20.638], [-4.375, -3.891, 20.64], [-2.994, -6.27, 20.632], [-1.619, -8.649, 20.637], [-2.12, -10.53, 22.3], [0.235, -9.156, 22.326], [1.618, -11.543, 22.309], [-0.146, -3.034, 22.3], [1.224, -5.42, 22.293], [-0.737, -12.917, 22.306], [-2.503, -4.403, 22.32], [-1.134, -6.778, 22.33], [-2.104, -10.55, 24.762], [0.244, -9.155, 24.808], [1.614, -11.531, 24.78], [-0.155, -3.022, 24.766], [1.231, -5.423, 24.753], [-0.725, -12.939, 24.774], [-2.496, -4.418, 24.798], [-1.126, -6.787, 24.823]]}}, {"contact_face": "(001)", "contact_strains_percent": [1.4, -5.3], "area_angstrom2": 68.5, "formula": "Al32Cu27Ga93N72", "electron_barrier_eV": 2.41, "hole_barrier_eV": 1.77, "interface_energy_J_per_m2": 0.9, "rough_electron_barrier_at_the_opposite_face_eV": 0.96, "k_mesh": [4, 4, 1], "largest_force_eV_per_angstrom": 0.086, "relaxation_settled": true, "thickest_mixed_layer_angstrom": 0.0, "contact_atoms": 80, "contact_atoms_over_3.6_angstrom_from_the_semiconductors": 63, "structure_from_the_learned_potential": {"lattice_angstrom": [[-6.291, 0.0, 0.0], [3.145, -10.896, 0.0], [1.942, -1.179, 40.624]], "species": ["Cu", "Cu", "Cu", "Cu", "Cu", "Cu", "Cu", "Cu", "Cu", "Ga", "Ga", "Ga", "Ga", "Ga", "Ga", "Ga", "Ga", "N", "N", "N", "N", "N", "N", "N", "N", "Ga", "Ga", "Ga", "Ga", "Ga", "Ga", "Ga", "Ga", "N", "N", "N", "N", "N", "N", "N", "N", "Al", "Al", "Al", "Al", "Al", "Al", "Al", "Al", "N", "N", "N", "N", "N", "N", "N", "N", "Ga", "Ga", "Ga", "Ga", "Ga", "Ga", "Ga", "Ga", "N", "N", "N", "N", "N", "N", "N", "N", "Al", "Al", "Al", "Al", "Al", "Al", "Al", "Al", "N", "N", "N", "N", "N", "N", "N", "N", "Ga", "Ga", "Ga", "Ga", "Ga", "Ga", "Ga", "Ga", "N", "N", "N", "N", "N", "N", "N", "N", "Al", "Al", "Al", "Al", "Al", "Al", "Al", "Al", "N", "N", "N", "N", "N", "N", "N", "N", "Ga", "Ga", "Ga", "Ga", "Ga", "Ga", "Ga", "Ga", "N", "N", "N", "N", "N", "N", "N", "N", "Al", "Al", "Al", "Al", "Al", "Al", "Al", "Al", "N", "N", "N", "N", "N", "N", "N", "N", "Ga", "Ga", "Ga", "Ga", "Ga", "Ga", "Ga", "Ga", "Ga", "Ga", "Ga", "Ga", "Ga", "Ga", "Ga", "Ga", "Ga", "Cu", "Cu", "Cu", "Cu", "Cu", "Cu", "Cu", "Cu", "Cu", "Ga", "Ga", "Ga", "Ga", "Ga", "Ga", "Ga", "Ga", "Ga", "Ga", "Ga", "Ga", "Ga", "Ga", "Ga", "Ga", "Ga", "Ga", "Cu", "Cu", "Cu", "Cu", "Cu", "Cu", "Cu", "Cu", "Cu", "Ga", "Ga", "Ga", "Ga", "Ga", "Ga", "Ga", "Ga", "Ga", "Ga", "Ga", "Ga", "Ga", "Ga", "Ga", "Ga", "Ga", "Ga"], "cartesian_positions_angstrom": [[-0.951, -6.535, -14.226], [0.372, -8.982, -14.196], [0.035, -2.905, -14.198], [-3.739, -1.67, -14.203], [-1.925, -10.101, -14.182], [-1.42, -0.529, -14.175], [1.528, -5.244, -14.184], [-3.29, -7.65, -14.162], [-2.339, -4.108, -14.194], [-1.502, -8.248, -12.518], [-0.066, -10.83, -12.518], [-1.699, -2.503, -12.499], [-3.052, -5.685, -12.495], [-0.164, -5.169, -12.463], [-4.603, -3.028, -12.461], [1.516, -8.066, -12.386], [-6.257, -0.106, -12.386], [-1.561, -8.187, -10.562], [-0.008, -10.885, -10.56], [-3.13, -5.486, -10.549], [-1.591, -2.688, -10.549], [-4.701, -2.767, -10.531], [-0.026, -5.408, -10.53], [0.005, -0.016, -10.483], [1.563, -8.157, -10.482], [-3.122, -3.661, -9.862], [-4.694, -0.938, -9.862], [-1.563, -6.374, -9.856], [1.559, -6.32, -9.854], [-3.132, -9.072, -9.852], [-0.018, -3.6, -9.848], [-0.01, -9.088, -9.84], [-1.595, -0.895, -9.837], [-3.138, -3.641, -7.918], [-4.711, -0.916, -7.918], [-1.57, -6.363, -7.914], [-3.142, -9.078, -7.913], [1.569, -6.348, -7.913], [-0.005, -3.624, -7.909], [-0.002, -9.084, -7.905], [-1.578, -0.905, -7.903], [0.004, -0.002, -7.316], [1.573, -8.169, -7.316], [-4.714, -2.729, -7.314], [-0.003, -5.444, -7.311], [-3.143, -5.452, -7.311], [-1.576, -2.723, -7.306], [-1.572, -8.173, -7.303], [-3.148, -0.001, -7.302], [-1.574, -8.171, -5.43], [-3.146, -5.448, -5.436], [-4.718, -2.725, -5.437], [1.572, -8.171, -5.438], [-0.002, -5.446, -5.435], [-1.575, -2.723, -5.432], [-3.148, 0.001, -5.429], [0.0, -0.0, -5.439], [-3.147, -9.08, -4.753], [1.571, -6.355, -4.753], [-0.0, -3.631, -4.752], [0.0, -9.078, -4.751], [-1.573, -6.354, -4.751], [-3.146, -3.632, -4.751], [-4.72, -0.909, -4.751], [-1.572, -0.906, -4.752], [-3.145, -9.08, -2.798], [1.573, -6.356, -2.798], [0.0, -3.632, -2.798], [0.0, -9.08, -2.798], [-1.573, -6.356, -2.798], [-3.145, -3.632, -2.798], [-4.718, -0.908, -2.798], [-1.573, -0.908, -2.798], [-1.573, -8.172, -2.226], [-3.145, -5.448, -2.226], [-4.718, -2.724, -2.226], [1.573, -8.172, -2.226], [0.0, -5.448, -2.226], [-1.573, -2.724, -2.226], [-3.145, 0.0, -2.226], [0.0, 0.0, -2.226], [-1.573, -8.172, -0.334], [-3.145, -5.448, -0.334], [-4.718, -2.724, -0.334], [1.573, -8.172, -0.334], [0.0, -5.448, -0.334], [-1.573, -2.724, -0.334], [-3.145, 0.0, -0.334], [0.0, 0.0, -0.334], [-3.145, -9.08, 0.334], [1.573, -6.356, 0.334], [0.0, -3.632, 0.334], [0.0, -9.08, 0.334], [-1.573, -6.356, 0.334], [-3.145, -3.632, 0.334], [-4.718, -0.908, 0.334], [-1.573, -0.908, 0.334], [-3.145, -9.08, 2.3], [1.573, -6.356, 2.3], [0.0, -3.632, 2.3], [0.0, -9.08, 2.3], [-1.573, -6.356, 2.3], [-3.145, -3.632, 2.3], [-4.718, -0.908, 2.3], [-1.573, -0.908, 2.3], [-1.573, -8.172, 2.872], [-3.145, -5.448, 2.872], [-4.718, -2.724, 2.872], [1.573, -8.172, 2.872], [0.0, -5.448, 2.872], [-1.573, -2.724, 2.872], [-3.145, 0.0, 2.872], [0.0, 0.0, 2.872], [-1.574, -8.171, 4.769], [-3.146, -5.447, 4.77], [-4.719, -2.723, 4.77], [1.571, -8.17, 4.769], [-0.002, -5.446, 4.77], [-1.574, -2.723, 4.77], [-3.147, -0.0, 4.77], [-0.002, 0.001, 4.77], [-3.147, -9.078, 5.425], [1.572, -6.353, 5.425], [-0.001, -3.629, 5.426], [-0.001, -9.08, 5.424], [-1.574, -6.356, 5.425], [-3.146, -3.631, 5.427], [-4.72, -0.907, 5.426], [-1.574, -0.907, 5.426], [0.001, -9.084, 7.395], [-1.572, -0.908, 7.398], [1.572, -6.35, 7.396], [0.001, -3.627, 7.398], [-3.148, -9.076, 7.396], [-1.572, -6.36, 7.397], [-4.721, -0.907, 7.399], [-3.146, -3.634, 7.4], [1.568, -8.165, 7.952], [-0.004, -5.443, 7.953], [-1.575, -2.724, 7.957], [-1.571, -8.177, 7.956], [3.144, -10.89, 7.957], [-3.146, -0.004, 7.957], [-3.142, -5.45, 7.959], [-4.716, -2.721, 7.961], [-0.01, -5.431, 9.856], [1.559, -8.147, 9.854], [-1.575, -2.723, 9.862], [-3.14, -0.014, 9.862], [-1.561, -8.192, 9.861], [-3.15, -10.874, 9.863], [-3.13, -5.457, 9.867], [-4.709, -2.716, 9.871], [-3.155, -9.05, 10.538], [1.564, -6.331, 10.531], [-1.564, -0.91, 10.532], [-0.0, -3.62, 10.533], [-1.552, -6.372, 10.545], [-4.716, -0.889, 10.556], [0.015, -9.094, 10.538], [-3.129, -3.634, 10.56], [-3.347, -8.341, 13.017], [-0.977, -6.982, 13.018], [-1.937, -10.765, 13.022], [-2.366, -4.569, 13.029], [1.52, -5.886, 13.03], [-3.719, -2.226, 13.038], [0.438, -9.441, 13.031], [0.102, -3.441, 13.046], [-1.302, -1.0, 13.045], [-2.9, -6.46, 14.724], [-1.477, -8.877, 14.719], [2.363, -10.109, 14.746], [-4.308, -4.05, 14.756], [0.964, -7.67, 14.734], [-5.693, -1.636, 14.764], [-0.429, -5.237, 14.756], [-3.206, -0.394, 14.76], [-1.81, -2.811, 14.783], [-2.372, -4.642, 16.409], [0.088, -3.442, 16.449], [-3.757, -2.224, 16.412], [-0.978, -7.052, 16.406], [1.487, -5.878, 16.428], [0.428, -9.461, 16.424], [-3.398, -8.294, 16.408], [-1.312, -0.996, 16.448], [-1.999, -10.703, 16.408], [-2.338, -4.66, 18.916], [0.113, -3.444, 18.938], [-3.733, -2.234, 18.918], [-0.94, -7.085, 18.914], [1.511, -5.874, 18.926], [0.459, -9.502, 18.925], [-3.381, -8.299, 18.917], [-1.285, -1.02, 18.938], [-1.983, -10.713, 18.918], [-0.422, -5.265, 20.593], [-4.262, -4.044, 20.602], [-1.822, -2.838, 20.599], [0.981, -7.686, 20.598], [-2.866, -6.48, 20.6], [2.384, -10.098, 20.612], [-1.473, -8.901, 20.609], [-5.654, -1.617, 20.614], [-3.222, -0.42, 20.609], [-2.349, -4.648, 22.266], [0.109, -3.451, 22.259], [-3.743, -2.228, 22.307], [-0.95, -7.07, 22.262], [1.508, -5.874, 22.265], [0.452, -9.494, 22.262], [-3.387, -8.291, 22.306], [-1.292, -1.025, 22.263], [-1.992, -10.706, 22.334], [-2.352, -4.634, 24.744], [0.116, -3.499, 24.728], [-3.763, -2.222, 24.809], [-0.932, -7.056, 24.732], [1.544, -5.909, 24.742], [0.47, -9.503, 24.727], [-3.337, -8.316, 24.808], [-1.284, -1.06, 24.729], [-1.98, -10.718, 24.855]]}, "structure_relaxed_in_r2scan": {"lattice_angstrom": [[-6.291, 0.0, 0.0], [3.145, -10.896, 0.0], [1.957, -1.18, 40.553]], "species": ["Cu", "Cu", "Cu", "Cu", "Cu", "Cu", "Cu", "Cu", "Cu", "Ga", "Ga", "Ga", "Ga", "Ga", "Ga", "Ga", "Ga", "N", "N", "N", "N", "N", "N", "N", "N", "Ga", "Ga", "Ga", "Ga", "Ga", "Ga", "Ga", "Ga", "N", "N", "N", "N", "N", "N", "N", "N", "Al", "Al", "Al", "Al", "Al", "Al", "Al", "Al", "N", "N", "N", "N", "N", "N", "N", "N", "Ga", "Ga", "Ga", "Ga", "Ga", "Ga", "Ga", "Ga", "N", "N", "N", "N", "N", "N", "N", "N", "Al", "Al", "Al", "Al", "Al", "Al", "Al", "Al", "N", "N", "N", "N", "N", "N", "N", "N", "Ga", "Ga", "Ga", "Ga", "Ga", "Ga", "Ga", "Ga", "N", "N", "N", "N", "N", "N", "N", "N", "Al", "Al", "Al", "Al", "Al", "Al", "Al", "Al", "N", "N", "N", "N", "N", "N", "N", "N", "Ga", "Ga", "Ga", "Ga", "Ga", "Ga", "Ga", "Ga", "N", "N", "N", "N", "N", "N", "N", "N", "Al", "Al", "Al", "Al", "Al", "Al", "Al", "Al", "N", "N", "N", "N", "N", "N", "N", "N", "Ga", "Ga", "Ga", "Ga", "Ga", "Ga", "Ga", "Ga", "Ga", "Ga", "Ga", "Ga", "Ga", "Ga", "Ga", "Ga", "Ga", "Cu", "Cu", "Cu", "Cu", "Cu", "Cu", "Cu", "Cu", "Cu", "Ga", "Ga", "Ga", "Ga", "Ga", "Ga", "Ga", "Ga", "Ga", "Ga", "Ga", "Ga", "Ga", "Ga", "Ga", "Ga", "Ga", "Ga", "Cu", "Cu", "Cu", "Cu", "Cu", "Cu", "Cu", "Cu", "Cu", "Ga", "Ga", "Ga", "Ga", "Ga", "Ga", "Ga", "Ga", "Ga", "Ga", "Ga", "Ga", "Ga", "Ga", "Ga", "Ga", "Ga", "Ga"], "cartesian_positions_angstrom": [[-0.984, -6.526, -14.146], [0.372, -8.97, -14.154], [0.024, -2.912, -14.136], [-3.776, -1.66, -14.147], [-1.958, -10.121, -14.163], [-1.425, -0.499, -14.136], [1.512, -5.279, -14.137], [-3.307, -7.717, -14.148], [-2.382, -4.094, -14.107], [-1.517, -8.294, -12.522], [-0.075, -10.81, -12.519], [-1.704, -2.446, -12.487], [-3.044, -5.755, -12.496], [-0.193, -5.09, -12.46], [-4.554, -3.099, -12.465], [1.482, -7.99, -12.379], [-6.221, -0.157, -12.377], [-1.558, -8.186, -10.541], [0.001, -10.88, -10.536], [-3.123, -5.488, -10.526], [-1.585, -2.681, -10.516], [-4.689, -2.773, -10.513], [-0.026, -5.4, -10.508], [0.014, -0.019, -10.46], [1.561, -8.15, -10.462], [-3.112, -3.664, -9.866], [-4.682, -0.942, -9.871], [-1.556, -6.374, -9.861], [1.561, -6.312, -9.859], [-3.132, -9.071, -9.868], [-0.01, -3.593, -9.85], [-0.008, -9.085, -9.844], [-1.589, -0.889, -9.836], [-3.136, -3.643, -7.9], [-4.708, -0.918, -7.904], [-1.568, -6.365, -7.897], [-3.143, -9.079, -7.904], [1.568, -6.346, -7.898], [-0.004, -3.622, -7.891], [-0.003, -9.084, -7.888], [-1.578, -0.903, -7.883], [0.006, -0.001, -7.325], [1.573, -8.168, -7.324], [-4.711, -2.73, -7.319], [-0.003, -5.442, -7.317], [-3.142, -5.453, -7.317], [-1.574, -2.721, -7.31], [-1.573, -8.174, -7.31], [-3.148, -0.0, -7.306], [-1.573, -8.171, -5.423], [-3.144, -5.449, -5.426], [-4.715, -2.725, -5.428], [1.574, -8.17, -5.431], [-0.001, -5.446, -5.426], [-1.573, -2.722, -5.422], [-3.146, 0.002, -5.419], [0.003, 0.001, -5.431], [-3.146, -9.08, -4.757], [1.573, -6.355, -4.758], [0.001, -3.63, -4.756], [0.001, -9.077, -4.756], [-1.572, -6.355, -4.755], [-3.144, -3.633, -4.755], [-4.718, -0.909, -4.756], [-1.571, -0.906, -4.756], [-3.145, -9.08, -2.798], [1.573, -6.356, -2.798], [0.0, -3.632, -2.798], [0.0, -9.08, -2.798], [-1.573, -6.356, -2.798], [-3.145, -3.632, -2.798], [-4.718, -0.908, -2.798], [-1.573, -0.908, -2.798], [-1.573, -8.172, -2.226], [-3.145, -5.448, -2.226], [-4.718, -2.724, -2.226], [1.573, -8.172, -2.226], [0.0, -5.448, -2.226], [-1.573, -2.724, -2.226], [-3.145, 0.0, -2.226], [0.0, 0.0, -2.226], [-1.573, -8.172, -0.334], [-3.145, -5.448, -0.334], [-4.718, -2.724, -0.334], [1.573, -8.172, -0.334], [0.0, -5.448, -0.334], [-1.573, -2.724, -0.334], [-3.145, 0.0, -0.334], [0.0, 0.0, -0.334], [-3.145, -9.08, 0.334], [1.573, -6.356, 0.334], [0.0, -3.632, 0.334], [0.0, -9.08, 0.334], [-1.573, -6.356, 0.334], [-3.145, -3.632, 0.334], [-4.718, -0.908, 0.334], [-1.573, -0.908, 0.334], [-3.145, -9.08, 2.3], [1.573, -6.356, 2.3], [0.0, -3.632, 2.3], [0.0, -9.08, 2.3], [-1.573, -6.356, 2.3], [-3.145, -3.632, 2.3], [-4.718, -0.908, 2.3], [-1.573, -0.908, 2.3], [-1.573, -8.172, 2.872], [-3.145, -5.448, 2.872], [-4.718, -2.724, 2.872], [1.573, -8.172, 2.872], [0.0, -5.448, 2.872], [-1.573, -2.724, 2.872], [-3.145, 0.0, 2.872], [0.0, 0.0, 2.872], [-1.568, -8.169, 4.758], [-3.14, -5.444, 4.759], [-4.713, -2.72, 4.759], [1.576, -8.167, 4.758], [0.004, -5.443, 4.758], [-1.569, -2.722, 4.76], [-3.142, 0.001, 4.759], [0.004, 0.003, 4.758], [-3.142, -9.076, 5.431], [1.578, -6.35, 5.431], [0.006, -3.627, 5.434], [0.005, -9.078, 5.43], [-1.567, -6.353, 5.432], [-3.141, -3.629, 5.437], [-4.715, -0.905, 5.436], [-1.568, -0.905, 5.432], [0.012, -9.08, 7.379], [-1.562, -0.904, 7.383], [1.582, -6.345, 7.382], [0.012, -3.622, 7.386], [-3.14, -9.071, 7.383], [-1.56, -6.356, 7.384], [-4.714, -0.902, 7.391], [-3.137, -3.629, 7.393], [1.577, -8.158, 7.967], [0.008, -5.436, 7.969], [-1.562, -2.718, 7.972], [-1.559, -8.175, 7.967], [3.15, -10.883, 7.974], [-3.134, 0.0, 7.97], [-3.13, -5.448, 7.975], [-4.707, -2.716, 7.984], [0.009, -5.42, 9.85], [1.571, -8.135, 9.849], [-1.555, -2.715, 9.854], [-3.124, -0.008, 9.852], [-1.544, -8.189, 9.851], [-3.144, -10.863, 9.864], [-3.112, -5.456, 9.867], [-4.695, -2.708, 9.883], [-3.142, -9.034, 10.561], [1.578, -6.321, 10.564], [-1.556, -0.907, 10.568], [0.01, -3.614, 10.574], [-1.527, -6.373, 10.56], [-4.704, -0.869, 10.57], [0.032, -9.092, 10.559], [-3.106, -3.63, 10.571], [-3.385, -8.376, 13.026], [-1.039, -6.99, 13.028], [-1.98, -10.787, 13.028], [-2.413, -4.585, 13.036], [1.485, -5.93, 13.052], [-3.757, -2.24, 13.06], [0.372, -9.439, 13.046], [0.066, -3.471, 13.072], [-1.357, -1.006, 13.067], [-2.933, -6.481, 14.759], [-1.508, -8.872, 14.757], [2.331, -10.124, 14.774], [-4.335, -4.082, 14.79], [0.954, -7.703, 14.763], [-5.726, -1.653, 14.796], [-0.419, -5.277, 14.772], [-3.23, -0.382, 14.782], [-1.812, -2.832, 14.79], [-2.378, -4.655, 16.398], [0.07, -3.47, 16.445], [-3.768, -2.236, 16.386], [-1.0, -7.055, 16.415], [1.477, -5.908, 16.445], [0.4, -9.469, 16.436], [-3.411, -8.32, 16.422], [-1.339, -1.018, 16.444], [-2.02, -10.719, 16.401], [-2.355, -4.663, 18.923], [0.089, -3.456, 18.944], [-3.75, -2.246, 18.91], [-0.954, -7.083, 18.928], [1.497, -5.893, 18.944], [0.444, -9.503, 18.935], [-3.39, -8.317, 18.932], [-1.305, -1.027, 18.941], [-1.995, -10.729, 18.919], [-0.427, -5.273, 20.599], [-4.276, -4.05, 20.607], [-1.83, -2.846, 20.599], [0.975, -7.705, 20.603], [-2.876, -6.492, 20.602], [2.368, -10.119, 20.614], [-1.484, -8.915, 20.599], [-5.673, -1.63, 20.615], [-3.228, -0.434, 20.598], [-2.356, -4.659, 22.251], [0.105, -3.472, 22.257], [-3.754, -2.239, 22.279], [-0.96, -7.078, 22.252], [1.505, -5.894, 22.254], [0.432, -9.496, 22.251], [-3.394, -8.312, 22.282], [-1.308, -1.038, 22.255], [-1.999, -10.722, 22.293], [-2.36, -4.638, 24.747], [0.095, -3.487, 24.752], [-3.768, -2.235, 24.788], [-0.934, -7.065, 24.748], [1.513, -5.907, 24.754], [0.48, -9.506, 24.729], [-3.353, -8.315, 24.792], [-1.296, -1.055, 24.734], [-1.983, -10.73, 24.809]]}}, {"contact_face": "(001)", "contact_strains_percent": [-3.2, -6.9], "area_angstrom2": 42.8, "formula": "Al20Cu18Ga60N45", "electron_barrier_eV": 2.16, "hole_barrier_eV": 2.02, "interface_energy_J_per_m2": 0.86, "rough_electron_barrier_at_the_opposite_face_eV": 0.77, "k_mesh": [6, 4, 1], "largest_force_eV_per_angstrom": 0.089, "relaxation_settled": true, "thickest_mixed_layer_angstrom": 0.0, "contact_atoms": 53, "contact_atoms_over_3.6_angstrom_from_the_semiconductors": 42, "structure_from_the_learned_potential": {"lattice_angstrom": [[0.0, 5.448, 0.0], [-7.864, -2.724, 0.0], [0.516, 1.641, 40.969]], "species": ["Cu", "Cu", "Cu", "Cu", "Cu", "Cu", "Ga", "Ga", "Ga", "Ga", "Ga", "N", "N", "N", "N", "N", "Ga", "Ga", "Ga", "Ga", "Ga", "N", "N", "N", "N", "N", "Al", "Al", "Al", "Al", "Al", "N", "N", "N", "N", "N", "Ga", "Ga", "Ga", "Ga", "Ga", "N", "N", "N", "N", "N", "Al", "Al", "Al", "Al", "Al", "N", "N", "N", "N", "N", "Ga", "Ga", "Ga", "Ga", "Ga", "N", "N", "N", "N", "N", "Al", "Al", "Al", "Al", "Al", "N", "N", "N", "N", "N", "Ga", "Ga", "Ga", "Ga", "Ga", "N", "N", "N", "N", "N", "Al", "Al", "Al", "Al", "Al", "N", "N", "N", "N", "N", "Ga", "Ga", "Ga", "Ga", "Ga", "Ga", "Ga", "Ga", "Ga", "Ga", "Ga", "Cu", "Cu", "Cu", "Cu", "Cu", "Cu", "Ga", "Ga", "Ga", "Ga", "Ga", "Ga", "Ga", "Ga", "Ga", "Ga", "Ga", "Ga", "Cu", "Cu", "Cu", "Cu", "Cu", "Cu", "Ga", "Ga", "Ga", "Ga", "Ga", "Ga", "Ga", "Ga", "Ga", "Ga", "Ga", "Ga"], "cartesian_positions_angstrom": [[-6.851, 1.391, -14.224], [-4.21, -1.327, -14.229], [-1.601, 4.165, -14.202], [-4.23, 1.315, -14.204], [-6.829, -1.401, -14.204], [-1.6, 1.27, -14.188], [-3.047, -0.009, -12.497], [-0.129, -0.003, -12.495], [-5.992, 0.022, -12.47], [-5.022, 2.747, -12.464], [-1.544, 2.728, -12.378], [-3.132, -0.005, -10.547], [-0.018, -0.004, -10.546], [-6.257, 0.002, -10.536], [-4.754, 2.727, -10.534], [-1.57, 2.728, -10.482], [-3.17, 1.811, -9.867], [-7.837, -0.914, -9.862], [-4.7, -0.912, -9.843], [-6.312, 1.811, -9.844], [-1.574, 4.554, -9.827], [-3.151, 1.814, -7.921], [-7.856, -0.91, -7.918], [-4.712, -0.91, -7.906], [-6.297, 1.814, -7.906], [-1.573, 4.542, -7.897], [-1.573, 2.719, -7.318], [-4.72, 2.721, -7.309], [-6.289, -0.002, -7.308], [-3.146, 0.003, -7.303], [0.0, 0.002, -7.302], [-6.292, 0.0, -5.434], [-3.147, 0.001, -5.43], [-4.719, 2.724, -5.435], [-0.0, 0.001, -5.43], [-1.574, 2.723, -5.44], [-7.865, -0.906, -4.75], [-4.719, -0.908, -4.75], [-6.291, 1.816, -4.75], [-1.574, 4.539, -4.751], [-3.146, 1.818, -4.75], [-7.864, -0.908, -2.798], [-4.718, -0.908, -2.798], [-6.291, 1.816, -2.798], [-1.573, 4.54, -2.798], [-3.145, 1.816, -2.798], [-6.291, 0.0, -2.226], [-3.145, 0.0, -2.226], [-4.718, 2.724, -2.226], [0.0, 0.0, -2.226], [-1.573, 2.724, -2.226], [-6.291, 0.0, -0.334], [-3.145, 0.0, -0.334], [-4.718, 2.724, -0.334], [0.0, 0.0, -0.334], [-1.573, 2.724, -0.334], [-7.864, -0.908, 0.334], [-4.718, -0.908, 0.334], [-6.291, 1.816, 0.334], [-1.573, 4.54, 0.334], [-3.145, 1.816, 0.334], [-7.864, -0.908, 2.3], [-4.718, -0.908, 2.3], [-6.291, 1.816, 2.3], [-1.573, 4.54, 2.3], [-3.145, 1.816, 2.3], [-6.291, 0.0, 2.872], [-3.145, 0.0, 2.872], [-4.718, 2.724, 2.872], [0.0, 0.0, 2.872], [-1.573, 2.724, 2.872], [-6.293, 0.001, 4.771], [-3.147, 0.001, 4.771], [-4.719, 2.725, 4.771], [-0.001, 0.0, 4.771], [-1.574, 2.726, 4.771], [-7.865, -0.908, 5.425], [-4.72, -0.907, 5.425], [-6.292, 1.818, 5.425], [-1.574, 4.542, 5.425], [-3.146, 1.817, 5.425], [-4.719, -0.909, 7.398], [-7.863, -0.908, 7.399], [-3.146, 1.818, 7.398], [-1.574, 4.541, 7.4], [-6.292, 1.818, 7.4], [-6.291, 0.003, 7.954], [-3.148, 0.002, 7.955], [-1.572, 2.725, 7.955], [-0.002, -0.0, 7.959], [-4.719, 2.723, 7.959], [-6.295, 0.002, 9.859], [-1.565, 2.723, 9.862], [-3.16, -0.002, 9.862], [-4.714, 2.715, 9.87], [-0.008, 5.438, 9.871], [-1.589, 4.53, 10.543], [-3.134, 1.806, 10.542], [-4.729, -0.913, 10.532], [-7.86, -0.913, 10.533], [-6.292, 1.802, 10.554], [-2.343, 4.332, 13.045], [-2.443, 1.611, 13.047], [-7.607, 1.605, 13.049], [-5.051, 1.603, 13.05], [-4.996, -1.096, 13.056], [-7.653, -1.092, 13.058], [-1.082, 0.281, 14.81], [-3.711, 3.003, 14.809], [-6.328, 3.017, 14.819], [-3.699, 0.256, 14.822], [-1.092, 2.98, 14.825], [-6.327, 0.249, 14.844], [-5.01, -1.096, 16.564], [-7.648, -1.096, 16.565], [-2.41, 1.629, 16.556], [-5.022, 1.633, 16.548], [-7.639, 1.633, 16.548], [-2.388, 4.353, 16.555], [-5.015, -1.096, 19.074], [-7.637, -1.095, 19.075], [-2.394, 1.628, 19.072], [-5.014, 1.628, 19.068], [-7.635, 1.628, 19.07], [-2.393, 4.352, 19.072], [-6.328, 0.271, 20.807], [-1.084, 2.996, 20.808], [-3.705, 2.994, 20.806], [-6.328, 2.99, 20.806], [-1.084, 0.264, 20.806], [-3.706, 0.266, 20.805], [-5.016, -1.096, 22.534], [-7.639, -1.097, 22.528], [-2.397, 1.627, 22.525], [-5.02, 1.627, 22.533], [-7.641, 1.628, 22.555], [-2.396, 4.352, 22.554], [-4.987, -1.093, 25.023], [-7.619, -1.086, 25.01], [-2.404, 1.638, 25.006], [-5.042, 1.632, 25.021], [-7.653, 1.63, 25.069], [-2.379, 4.353, 25.07]]}, "structure_relaxed_in_r2scan": {"lattice_angstrom": [[0.0, 5.448, 0.0], [-7.864, -2.724, 0.0], [0.478, 1.639, 40.962]], "species": ["Cu", "Cu", "Cu", "Cu", "Cu", "Cu", "Ga", "Ga", "Ga", "Ga", "Ga", "N", "N", "N", "N", "N", "Ga", "Ga", "Ga", "Ga", "Ga", "N", "N", "N", "N", "N", "Al", "Al", "Al", "Al", "Al", "N", "N", "N", "N", "N", "Ga", "Ga", "Ga", "Ga", "Ga", "N", "N", "N", "N", "N", "Al", "Al", "Al", "Al", "Al", "N", "N", "N", "N", "N", "Ga", "Ga", "Ga", "Ga", "Ga", "N", "N", "N", "N", "N", "Al", "Al", "Al", "Al", "Al", "N", "N", "N", "N", "N", "Ga", "Ga", "Ga", "Ga", "Ga", "N", "N", "N", "N", "N", "Al", "Al", "Al", "Al", "Al", "N", "N", "N", "N", "N", "Ga", "Ga", "Ga", "Ga", "Ga", "Ga", "Ga", "Ga", "Ga", "Ga", "Ga", "Cu", "Cu", "Cu", "Cu", "Cu", "Cu", "Ga", "Ga", "Ga", "Ga", "Ga", "Ga", "Ga", "Ga", "Ga", "Ga", "Ga", "Ga", "Cu", "Cu", "Cu", "Cu", "Cu", "Cu", "Ga", "Ga", "Ga", "Ga", "Ga", "Ga", "Ga", "Ga", "Ga", "Ga", "Ga", "Ga"], "cartesian_positions_angstrom": [[-6.818, 1.399, -14.189], [-4.182, -1.33, -14.193], [-1.57, 4.168, -14.191], [-4.187, 1.335, -14.176], [-6.823, -1.386, -14.177], [-1.576, 1.289, -14.175], [-3.022, -0.01, -12.497], [-0.124, -0.006, -12.497], [-5.966, 0.013, -12.469], [-5.049, 2.744, -12.473], [-1.563, 2.738, -12.37], [-3.128, -0.007, -10.522], [-0.022, -0.006, -10.521], [-6.253, -0.001, -10.514], [-4.76, 2.724, -10.517], [-1.574, 2.728, -10.455], [-3.175, 1.807, -9.877], [-7.838, -0.917, -9.873], [-4.699, -0.916, -9.85], [-6.314, 1.808, -9.851], [-1.575, 4.552, -9.826], [-3.155, 1.815, -7.907], [-7.858, -0.909, -7.905], [-4.713, -0.909, -7.891], [-6.299, 1.815, -7.892], [-1.574, 4.544, -7.877], [-1.575, 2.72, -7.326], [-4.722, 2.722, -7.316], [-6.291, -0.002, -7.316], [-3.148, 0.003, -7.308], [-0.0, 0.003, -7.308], [-6.292, -0.0, -5.426], [-3.147, 0.002, -5.421], [-4.719, 2.723, -5.426], [-0.0, 0.002, -5.421], [-1.574, 2.722, -5.432], [-7.865, -0.907, -4.755], [-4.72, -0.908, -4.756], [-6.291, 1.816, -4.756], [-1.574, 4.538, -4.758], [-3.146, 1.817, -4.755], [-7.864, -0.908, -2.798], [-4.718, -0.908, -2.798], [-6.291, 1.816, -2.798], [-1.573, 4.54, -2.798], [-3.145, 1.816, -2.798], [-6.291, 0.0, -2.226], [-3.145, 0.0, -2.226], [-4.718, 2.724, -2.226], [0.0, 0.0, -2.226], [-1.573, 2.724, -2.226], [-6.291, 0.0, -0.334], [-3.145, 0.0, -0.334], [-4.718, 2.724, -0.334], [0.0, 0.0, -0.334], [-1.573, 2.724, -0.334], [-7.864, -0.908, 0.334], [-4.718, -0.908, 0.334], [-6.291, 1.816, 0.334], [-1.573, 4.54, 0.334], [-3.145, 1.816, 0.334], [-7.864, -0.908, 2.3], [-4.718, -0.908, 2.3], [-6.291, 1.816, 2.3], [-1.573, 4.54, 2.3], [-3.145, 1.816, 2.3], [-6.291, 0.0, 2.872], [-3.145, 0.0, 2.872], [-4.718, 2.724, 2.872], [0.0, 0.0, 2.872], [-1.573, 2.724, 2.872], [-6.29, -0.005, 4.758], [-3.144, -0.006, 4.758], [-4.717, 2.717, 4.757], [0.002, -0.007, 4.756], [-1.57, 2.718, 4.758], [-7.861, -0.917, 5.431], [-4.717, -0.916, 5.43], [-6.29, 1.81, 5.434], [-1.57, 4.534, 5.431], [-3.144, 1.81, 5.43], [-4.717, -0.925, 7.38], [-7.858, -0.926, 7.381], [-3.141, 1.803, 7.38], [-1.569, 4.528, 7.383], [-6.288, 1.804, 7.387], [-6.288, -0.015, 7.966], [-3.147, -0.015, 7.964], [-1.564, 2.709, 7.963], [0.002, -0.016, 7.978], [-4.712, 2.708, 7.973], [-6.288, -0.022, 9.845], [-1.55, 2.701, 9.842], [-3.158, -0.024, 9.844], [-4.702, 2.695, 9.864], [-0.001, 5.417, 9.874], [-1.592, 4.505, 10.557], [-3.114, 1.784, 10.553], [-4.725, -0.933, 10.557], [-7.85, -0.93, 10.561], [-6.279, 1.776, 10.571], [-2.317, 4.383, 13.031], [-2.488, 1.662, 13.031], [-7.609, 1.654, 13.083], [-5.084, 1.65, 13.058], [-4.978, -1.06, 13.056], [-7.676, -1.054, 13.066], [-1.098, 0.312, 14.868], [-3.719, 3.035, 14.858], [-6.338, 3.044, 14.875], [-3.692, 0.287, 14.856], [-1.11, 3.007, 14.86], [-6.323, 0.277, 14.864], [-5.013, -1.065, 16.593], [-7.651, -1.058, 16.589], [-2.42, 1.667, 16.595], [-5.032, 1.659, 16.596], [-7.639, 1.661, 16.597], [-2.387, 4.381, 16.601], [-5.028, -1.075, 19.098], [-7.647, -1.081, 19.099], [-2.4, 1.642, 19.102], [-5.017, 1.644, 19.101], [-7.638, 1.648, 19.101], [-2.399, 4.375, 19.102], [-6.333, 0.288, 20.836], [-1.089, 3.017, 20.833], [-3.709, 3.012, 20.836], [-6.331, 3.003, 20.838], [-1.092, 0.274, 20.84], [-3.714, 0.279, 20.841], [-5.026, -1.078, 22.571], [-7.643, -1.08, 22.556], [-2.398, 1.642, 22.552], [-5.021, 1.645, 22.563], [-7.644, 1.647, 22.577], [-2.4, 4.368, 22.582], [-4.997, -1.085, 25.053], [-7.623, -1.08, 25.033], [-2.424, 1.656, 25.028], [-5.052, 1.65, 25.048], [-7.657, 1.642, 25.076], [-2.389, 4.361, 25.078]]}}, {"contact_face": "(100)", "contact_strains_percent": [-3.2, -4.2], "area_angstrom2": 60.0, "formula": "Al28Cu16Ga74N63", "electron_barrier_eV": 1.86, "hole_barrier_eV": 2.32, "interface_energy_J_per_m2": 1.08, "rough_electron_barrier_at_the_opposite_face_eV": 1.8, "k_mesh": [6, 2, 1], "largest_force_eV_per_angstrom": 0.072, "relaxation_settled": true, "thickest_mixed_layer_angstrom": 0.0, "contact_atoms": 55, "contact_atoms_over_3.6_angstrom_from_the_semiconductors": 40, "structure_from_the_learned_potential": {"lattice_angstrom": [[0.0, 5.448, 0.0], [-11.009, -2.724, 0.0], [-4.728, -1.087, 37.525]], "species": ["Ga", "Ga", "Ga", "Ga", "Ga", "Ga", "Ga", "Ga", "Cu", "Cu", "Cu", "Cu", "Ga", "Ga", "Ga", "Ga", "Ga", "Ga", "Ga", "N", "N", "N", "N", "N", "N", "N", "Ga", "Ga", "Ga", "Ga", "Ga", "Ga", "Ga", "N", "N", "N", "N", "N", "N", "N", "Al", "Al", "Al", "Al", "Al", "Al", "Al", "N", "N", "N", "N", "N", "N", "N", "Ga", "Ga", "Ga", "Ga", "Ga", "Ga", "Ga", "N", "N", "N", "N", "N", "N", "N", "Al", "Al", "Al", "Al", "Al", "Al", "Al", "N", "N", "N", "N", "N", "N", "N", "Ga", "Ga", "Ga", "Ga", "Ga", "Ga", "Ga", "N", "N", "N", "N", "N", "N", "N", "Al", "Al", "Al", "Al", "Al", "Al", "Al", "N", "N", "N", "N", "N", "N", "N", "Ga", "Ga", "Ga", "Ga", "Ga", "Ga", "Ga", "N", "N", "N", "N", "N", "N", "N", "Al", "Al", "Al", "Al", "Al", "Al", "Al", "N", "N", "N", "N", "N", "N", "N", "Ga", "Ga", "Ga", "Ga", "Ga", "Ga", "Ga", "Ga", "Ga", "Ga", "Ga", "Ga", "Ga", "Ga", "Ga", "Cu", "Cu", "Cu", "Cu", "Ga", "Ga", "Ga", "Ga", "Ga", "Ga", "Ga", "Ga", "Cu", "Cu", "Cu", "Cu", "Ga", "Ga", "Ga", "Ga", "Ga", "Ga", "Ga", "Ga", "Cu", "Cu", "Cu", "Cu"], "cartesian_positions_angstrom": [[-2.795, 0.002, -15.586], [-8.232, 2.728, -15.554], [-5.086, 2.72, -15.568], [-10.643, 2.723, -15.545], [-2.66, 2.725, -15.526], [-5.219, -0.004, -15.518], [-8.207, -0.004, -15.422], [-10.675, -0.008, -15.374], [-1.218, 4.196, -14.032], [-6.677, 1.463, -14.027], [-1.236, 1.253, -14.012], [-6.654, -1.466, -14.01], [-9.412, 0.018, -12.562], [-10.726, 2.725, -12.49], [-4.74, 2.742, -12.488], [-3.129, 0.024, -12.489], [-8.157, 2.734, -12.485], [-5.778, 0.024, -12.382], [-2.093, 2.751, -12.382], [-9.435, 0.005, -10.551], [-11.003, 2.72, -10.541], [-7.873, 2.72, -10.538], [-1.619, 2.725, -10.502], [-6.246, 0.0, -10.5], [-4.754, 2.723, -10.496], [-3.114, -0.001, -10.496], [-0.01, 1.82, -9.896], [-7.854, -0.905, -9.891], [-1.553, 4.546, -9.85], [-6.313, 1.822, -9.849], [-9.438, 1.809, -9.847], [-4.685, -0.921, -9.811], [-3.18, 1.803, -9.812], [-0.003, 1.816, -7.93], [-7.86, -0.908, -7.927], [-1.566, 4.54, -7.898], [-9.436, 1.816, -7.903], [-6.297, 1.815, -7.897], [-4.711, -0.912, -7.876], [-3.152, 1.812, -7.877], [-9.437, -0.004, -7.33], [0.002, 0.004, -7.319], [-7.866, 2.728, -7.318], [-1.569, 2.723, -7.316], [-6.294, -0.001, -7.315], [-3.138, -0.004, -7.296], [-4.725, 2.719, -7.296], [-9.438, -0.001, -5.442], [-6.295, -0.0, -5.431], [-7.867, 2.727, -5.434], [-3.144, -0.002, -5.419], [-4.722, 2.722, -5.419], [0.001, 0.003, -5.434], [-1.57, 2.724, -5.432], [-11.007, -0.907, -4.755], [-7.867, -0.907, -4.755], [-9.437, 1.815, -4.758], [-4.721, -0.907, -4.752], [-6.296, 1.816, -4.753], [-1.569, 4.54, -4.753], [-3.144, 1.817, -4.752], [-11.009, -0.908, -2.798], [-7.864, -0.908, -2.798], [-9.436, 1.816, -2.798], [-4.718, -0.908, -2.798], [-6.291, 1.816, -2.798], [-1.573, 4.54, -2.798], [-3.145, 1.816, -2.798], [-9.436, 0.0, -2.226], [-6.291, 0.0, -2.226], [-7.864, 2.724, -2.226], [-3.145, 0.0, -2.226], [-4.718, 2.724, -2.226], [0.0, 0.0, -2.226], [-1.573, 2.724, -2.226], [-9.436, 0.0, -0.334], [-6.291, 0.0, -0.334], [-7.864, 2.724, -0.334], [-3.145, 0.0, -0.334], [-4.718, 2.724, -0.334], [0.0, 0.0, -0.334], [-1.573, 2.724, -0.334], [-11.009, -0.908, 0.334], [-7.864, -0.908, 0.334], [-9.436, 1.816, 0.334], [-4.718, -0.908, 0.334], [-6.291, 1.816, 0.334], [-1.573, 4.54, 0.334], [-3.145, 1.816, 0.334], [-11.009, -0.908, 2.3], [-7.864, -0.908, 2.3], [-9.436, 1.816, 2.3], [-4.718, -0.908, 2.3], [-6.291, 1.816, 2.3], [-1.573, 4.54, 2.3], [-3.145, 1.816, 2.3], [-9.436, 0.0, 2.872], [-6.291, 0.0, 2.872], [-7.864, 2.724, 2.872], [-3.145, 0.0, 2.872], [-4.718, 2.724, 2.872], [0.0, 0.0, 2.872], [-1.573, 2.724, 2.872], [-9.436, 0.001, 4.772], [-6.293, 0.002, 4.772], [-7.865, 2.724, 4.772], [-3.147, 0.001, 4.771], [-4.719, 2.725, 4.772], [-0.0, 0.001, 4.772], [-1.575, 2.724, 4.772], [-11.009, -0.906, 5.424], [-7.864, -0.908, 5.427], [-9.437, 1.816, 5.426], [-4.719, -0.906, 5.424], [-6.292, 1.818, 5.426], [-1.574, 4.542, 5.423], [-3.147, 1.816, 5.426], [-1.575, 4.54, 7.394], [-4.716, -0.908, 7.396], [-6.294, 1.818, 7.399], [-11.007, -0.905, 7.397], [-7.863, -0.908, 7.402], [-9.438, 1.815, 7.402], [-3.145, 1.817, 7.403], [-1.569, 2.727, 7.952], [-0.004, 0.003, 7.952], [-4.722, 2.726, 7.952], [-6.288, 0.002, 7.952], [-3.145, -0.002, 7.956], [-7.866, 2.724, 7.959], [-9.435, -0.001, 7.959], [-0.013, 0.001, 9.851], [-6.284, -0.0, 9.852], [-1.57, 2.725, 9.862], [-4.724, 2.726, 9.862], [-3.148, -0.006, 9.87], [-9.426, -0.006, 9.875], [-7.876, 2.718, 9.876], [-3.146, 1.808, 10.491], [-9.458, 1.812, 10.518], [-7.846, -0.912, 10.524], [-4.729, -0.906, 10.554], [-1.567, 4.542, 10.555], [-0.006, 1.804, 10.562], [-6.289, 1.804, 10.564], [-10.074, -1.119, 13.0], [-7.245, 1.606, 13.004], [-4.519, 1.605, 12.995], [-1.802, 1.608, 13.006], [-4.452, -1.099, 13.08], [-1.859, 4.352, 13.082], [-9.923, 1.618, 13.1], [-7.404, -1.102, 13.108], [-0.419, 3.005, 14.642], [-5.891, 3.005, 14.642], [-0.412, 0.262, 14.66], [-5.897, 0.26, 14.661], [-9.879, -1.091, 16.064], [-4.349, 4.353, 16.068], [-7.442, 1.638, 16.063], [-9.84, 1.627, 16.064], [-1.96, 4.359, 16.069], [-4.358, 1.63, 16.102], [-7.482, -1.092, 16.061], [-1.954, 1.636, 16.099], [-5.915, 3.011, 17.545], [-0.397, 0.259, 17.544], [-5.917, 0.258, 17.542], [-0.399, 3.01, 17.547], [-4.37, 1.63, 19.033], [-9.856, 1.631, 19.041], [-4.369, 4.355, 19.046], [-9.887, -1.094, 19.042], [-1.948, 1.635, 19.027], [-7.43, 1.634, 19.041], [-1.949, 4.36, 19.04], [-7.461, -1.089, 19.043], [-5.89, 2.994, 20.518], [-0.42, 0.274, 20.507], [-5.892, 0.277, 20.518], [-0.422, 2.998, 20.507]]}, "structure_relaxed_in_r2scan": {"lattice_angstrom": [[0.0, 5.448, 0.0], [-11.009, -2.724, 0.0], [-4.728, -1.094, 37.452]], "species": ["Ga", "Ga", "Ga", "Ga", "Ga", "Ga", "Ga", "Ga", "Cu", "Cu", "Cu", "Cu", "Ga", "Ga", "Ga", "Ga", "Ga", "Ga", "Ga", "N", "N", "N", "N", "N", "N", "N", "Ga", "Ga", "Ga", "Ga", "Ga", "Ga", "Ga", "N", "N", "N", "N", "N", "N", "N", "Al", "Al", "Al", "Al", "Al", "Al", "Al", "N", "N", "N", "N", "N", "N", "N", "Ga", "Ga", "Ga", "Ga", "Ga", "Ga", "Ga", "N", "N", "N", "N", "N", "N", "N", "Al", "Al", "Al", "Al", "Al", "Al", "Al", "N", "N", "N", "N", "N", "N", "N", "Ga", "Ga", "Ga", "Ga", "Ga", "Ga", "Ga", "N", "N", "N", "N", "N", "N", "N", "Al", "Al", "Al", "Al", "Al", "Al", "Al", "N", "N", "N", "N", "N", "N", "N", "Ga", "Ga", "Ga", "Ga", "Ga", "Ga", "Ga", "N", "N", "N", "N", "N", "N", "N", "Al", "Al", "Al", "Al", "Al", "Al", "Al", "N", "N", "N", "N", "N", "N", "N", "Ga", "Ga", "Ga", "Ga", "Ga", "Ga", "Ga", "Ga", "Ga", "Ga", "Ga", "Ga", "Ga", "Ga", "Ga", "Cu", "Cu", "Cu", "Cu", "Ga", "Ga", "Ga", "Ga", "Ga", "Ga", "Ga", "Ga", "Cu", "Cu", "Cu", "Cu", "Ga", "Ga", "Ga", "Ga", "Ga", "Ga", "Ga", "Ga", "Cu", "Cu", "Cu", "Cu"], "cartesian_positions_angstrom": [[-2.789, 0.028, -15.57], [-8.23, 2.748, -15.525], [-5.083, 2.748, -15.571], [-10.63, 2.745, -15.515], [-2.674, 2.754, -15.504], [-5.201, 0.014, -15.51], [-8.204, 0.022, -15.377], [-10.651, 0.027, -15.346], [-1.235, 4.212, -14.013], [-6.648, 1.482, -14.017], [-1.205, 1.29, -14.016], [-6.646, -1.441, -14.004], [-9.418, -0.004, -12.553], [-10.723, 2.727, -12.492], [-4.751, 2.715, -12.487], [-3.114, 0.041, -12.489], [-8.158, 2.716, -12.491], [-5.713, 0.028, -12.385], [-2.152, 2.745, -12.386], [-9.437, 0.002, -10.535], [-11.004, 2.716, -10.53], [-7.871, 2.714, -10.528], [-1.622, 2.724, -10.492], [-6.244, -0.001, -10.491], [-4.757, 2.722, -10.465], [-3.11, -0.001, -10.468], [-0.018, 1.818, -9.905], [-7.848, -0.908, -9.905], [-1.554, 4.54, -9.852], [-6.313, 1.815, -9.85], [-9.438, 1.81, -9.854], [-4.686, -0.922, -9.814], [-3.179, 1.803, -9.811], [-0.004, 1.816, -7.919], [-7.861, -0.909, -7.919], [-1.565, 4.538, -7.882], [-9.437, 1.816, -7.895], [-6.301, 1.814, -7.88], [-4.711, -0.91, -7.862], [-3.153, 1.814, -7.86], [-9.437, -0.005, -7.339], [0.001, 0.004, -7.323], [-7.867, 2.728, -7.323], [-1.569, 2.723, -7.318], [-6.296, -0.002, -7.318], [-3.138, -0.005, -7.302], [-4.727, 2.72, -7.302], [-9.437, -0.001, -5.437], [-6.294, -0.002, -5.422], [-7.867, 2.726, -5.426], [-3.143, -0.003, -5.411], [-4.722, 2.721, -5.411], [0.002, 0.003, -5.426], [-1.57, 2.722, -5.422], [-11.006, -0.908, -4.762], [-7.867, -0.908, -4.762], [-9.437, 1.814, -4.766], [-4.72, -0.908, -4.759], [-6.296, 1.814, -4.76], [-1.568, 4.539, -4.76], [-3.144, 1.816, -4.759], [-11.009, -0.908, -2.798], [-7.864, -0.908, -2.798], [-9.436, 1.816, -2.798], [-4.718, -0.908, -2.798], [-6.291, 1.816, -2.798], [-1.573, 4.54, -2.798], [-3.145, 1.816, -2.798], [-9.436, 0.0, -2.226], [-6.291, 0.0, -2.226], [-7.864, 2.724, -2.226], [-3.145, 0.0, -2.226], [-4.718, 2.724, -2.226], [0.0, 0.0, -2.226], [-1.573, 2.724, -2.226], [-9.436, 0.0, -0.334], [-6.291, 0.0, -0.334], [-7.864, 2.724, -0.334], [-3.145, 0.0, -0.334], [-4.718, 2.724, -0.334], [0.0, 0.0, -0.334], [-1.573, 2.724, -0.334], [-11.009, -0.908, 0.334], [-7.864, -0.908, 0.334], [-9.436, 1.816, 0.334], [-4.718, -0.908, 0.334], [-6.291, 1.816, 0.334], [-1.573, 4.54, 0.334], [-3.145, 1.816, 0.334], [-11.009, -0.908, 2.3], [-7.864, -0.908, 2.3], [-9.436, 1.816, 2.3], [-4.718, -0.908, 2.3], [-6.291, 1.816, 2.3], [-1.573, 4.54, 2.3], [-3.145, 1.816, 2.3], [-9.436, 0.0, 2.872], [-6.291, 0.0, 2.872], [-7.864, 2.724, 2.872], [-3.145, 0.0, 2.872], [-4.718, 2.724, 2.872], [0.0, 0.0, 2.872], [-1.573, 2.724, 2.872], [-9.434, -0.005, 4.764], [-6.292, -0.005, 4.765], [-7.865, 2.719, 4.764], [-3.146, -0.004, 4.763], [-4.719, 2.717, 4.764], [0.001, -0.005, 4.765], [-1.573, 2.717, 4.764], [-11.006, -0.913, 5.429], [-7.864, -0.915, 5.434], [-9.436, 1.809, 5.433], [-4.719, -0.914, 5.426], [-6.294, 1.811, 5.431], [-1.573, 4.534, 5.425], [-3.146, 1.81, 5.431], [-1.575, 4.528, 7.381], [-4.718, -0.92, 7.383], [-6.296, 1.807, 7.391], [-11.005, -0.917, 7.389], [-7.862, -0.923, 7.395], [-9.438, 1.801, 7.394], [-3.146, 1.805, 7.395], [-1.567, 2.715, 7.963], [-0.006, -0.011, 7.961], [-4.725, 2.715, 7.964], [-6.287, -0.011, 7.965], [-3.146, -0.019, 7.964], [-7.869, 2.708, 7.979], [-9.432, -0.015, 7.979], [-0.018, -0.016, 9.842], [-6.274, -0.016, 9.848], [-1.562, 2.708, 9.861], [-4.727, 2.71, 9.861], [-3.145, -0.027, 9.856], [-9.418, -0.025, 9.88], [-7.881, 2.697, 9.88], [-3.144, 1.787, 10.481], [-9.472, 1.796, 10.549], [-7.829, -0.93, 10.553], [-4.72, -0.922, 10.584], [-1.568, 4.526, 10.581], [0.006, 1.78, 10.586], [-6.294, 1.782, 10.591], [-10.103, -1.068, 13.013], [-7.232, 1.66, 13.028], [-4.545, 1.644, 12.97], [-1.797, 1.644, 12.991], [-4.428, -1.059, 13.102], [-1.857, 4.402, 13.092], [-9.871, 1.662, 13.122], [-7.453, -1.04, 13.127], [-0.428, 3.047, 14.641], [-5.886, 3.05, 14.648], [-0.402, 0.276, 14.66], [-5.895, 0.275, 14.65], [-9.894, -1.058, 16.05], [-4.341, 4.387, 16.058], [-7.42, 1.66, 16.055], [-9.815, 1.651, 16.039], [-1.965, 4.385, 16.062], [-4.36, 1.657, 16.092], [-7.5, -1.06, 16.037], [-1.952, 1.658, 16.087], [-5.915, 3.051, 17.496], [-0.385, 0.267, 17.49], [-5.917, 0.265, 17.494], [-0.394, 3.048, 17.503], [-4.378, 1.651, 19.014], [-9.847, 1.66, 19.021], [-4.377, 4.386, 19.025], [-9.905, -1.072, 19.01], [-1.939, 1.655, 19.006], [-7.399, 1.658, 19.017], [-1.941, 4.377, 19.013], [-7.455, -1.072, 19.032], [-5.881, 3.019, 20.53], [-0.425, 0.285, 20.502], [-5.88, 0.294, 20.532], [-0.422, 3.019, 20.505]]}}], "notes_on_the_results": {"notes": ["the search could add or remove atoms at the chemical potentials given, as if from a reservoir, and the interface energy includes what that gained; had the two crystals been their only source, with pure elements left over or the alloy's proportions shifted, the same cells would give 0.95 J/m², or less if those elements reacted in turn"]}, "run_times": ["structure search with the learned potential PET-MAD, 5 runs (103 to 224 atoms): 694 to 1,681 s each on 16 vCPUs (AMD EPYC).", "r²SCAN relaxation in our DFT code, 4 runs (143 to 224 atoms): 456 to 765 s each on 16 vCPUs (AMD EPYC, Intel Xeon).", "r²SCAN single point in our DFT code (197 atoms): 1,619 s on 16 vCPUs (AMD EPYC).", "r²SCAN single point in our DFT code (224 atoms): 538 s on 60 vCPUs (Intel Xeon).", "r²SCAN single point in our DFT code, 2 runs (143 to 181 atoms): 232 to 292 s each on 16 vCPUs (AMD EPYC, Intel Xeon)."]}